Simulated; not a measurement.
{"formula": "TiCoSb", "space_group": "F-43m", "property": "sound speeds, the Debye temperature, and rough estimates of the thermal conductivity", "method": {"name": "Christoffel's equation for sound, starting from the crystal as relaxed in RPBE", "program": "dft", "run_in": "RPBE", "by_quantity": ["Debye temperature, longitudinal speed of sound, transverse speed of sound: RPBE, from the elastic constants"], "in_general": "The elastic constants, from strained cells in the ground state's own method, give the speeds and the Debye temperature. Cahill's model gives the conductivity of a glass, and Slack's formula a rough one for the crystal, with no scattering calculated and the anharmonicity guessed from Poisson's ratio. In our test on 51 measured crystals, with r²SCAN's elastic constants, Slack's was typically off by a factor of 2.6, either way. The ground state's own program gives the stresses. Our own scripts fit the elastic constants to them, and apply the published formulas."}, "structure": {"cell": {"a": 5.937}, "sites": [["Ti", "4a", 0, 0, 0], ["Co", "4c", 0.25, 0.25, 0.25], ["Sb", "4b", 0.5, 0.5, 0.5]], "relaxed_in": "RPBE", "starting_structure": "a calculated one from the Materials Project"}, "values": {"longitudinal_sound_speed_of_a_polycrystal_in_km/s": 5.62, "shear_sound_speed_of_a_polycrystal_in_km/s": 3.17, "Debye_mean_of_the_sound_speeds_in_km/s": 3.52, "highest_sound_speed_in_any_direction_in_km/s": 5.81, "lowest_sound_speed_in_any_direction_in_km/s": 3.01, "acoustic_impedance_of_a_polycrystal_in_MRayl": 40.8, "Debye_temperature_from_the_elastic_constants_in_K": 404, "least_lattice_thermal_conductivity_at_300_K_by_Cahill's_model_in_W/(m_K)": 0.88, "lattice_thermal_conductivity_at_300_K_by_Slack's_formula_in_W/(m_K)": 26.2}, "notes_on_the_results": {"notes": ["Sound, from the elastic constants by the DFT code's RPBE: in a polycrystal 5.62 km/s lengthwise and 3.17 in shear, from a bulk modulus of 132 GPa, a shear modulus of 72.7 GPa and a density of 7.25 g/cm³. Its acoustic impedance is 40.8 MRayl.", "The three waves' speeds in km/s are 5.81, 3.01 and 3.01 along a. Over all directions they range from 3.01 to 5.81.", "Debye temperature: 404 K, from a mean speed of 3.52 km/s, which is over the single crystal's directions and weights the slowest waves most.", "Cahill's model gives 0.88 W/(m K) at 300 K for the conductivity that its lattice would have as a glass, which is roughly the least that it could have.", "Slack's formula gives 26 W/(m K) at 300 K, for 3 atoms in the primitive cell and a Grüneisen parameter of 1.59, which is only guessed from Poisson's ratio, 0.27. No scattering of phonons was calculated."]}, "run_times": {"this_calculation": ["RPBE relaxation in a fixed cell for the elastic constants, 2 runs (3 atoms, 7×7×7 k-mesh, 3 steps): 6 to 7 s each on 4 vCPUs."]}}